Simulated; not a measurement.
{"title": "Later ligand exchange, on hydroxylated hexagonal La₂O₃(0001), with 10.0 OH per nm²: first Hf(NEtMe)₄ binds at O–H and loses NEtMe as HNEtMe; and in this step the grafted group loses NEtMe as HNEtMe to another O–H", "sort": "later ligand exchange", "process": "Steps of this sort occur in a precursor's half-cycle of atomic layer deposition. These molecules and this surface are one of many combinations that were calculated for comparison, and need not be a working process.", "equation": "O–H* + O–Hf(NEtMe)₃* → (O)₂Hf(NEtMe)₂* + HNEtMe", "notation": "A star marks what is bound to the surface. The atoms before a grafted atom count the surface's hydrogens that its ligands have taken, and it may be bonded to more. NEtMe is ethylmethylamido.", "surface": "hydroxylated hexagonal La₂O₃(0001), with 10.0 OH per nm², carrying the product of O–H* + Hf(NEtMe)₄ → O–Hf(NEtMe)₃* + HNEtMe. Its Hf atom is bonded to one O and one OH of the face's own", "molecules": ["Hf(NEtMe)₄, tetrakis(ethylmethylamido)hafnium (TEMAH)", "HNEtMe, ethylmethylamine"], "series": [{"series": "on several surfaces: first Hf(NEtMe)₄ binds at X–H and loses NEtMe as HNEtMe; and in this step the grafted group loses NEtMe as HNEtMe to another X–H", "what_changes": "the surface", "here": "hydroxylated hexagonal La₂O₃(0001), with 10.0 OH per nm²"}, {"series": "on hydroxylated hexagonal La₂O₃(0001), with 10.0 OH per nm²: first M(NEtMe)₄ binds at O–H and loses NEtMe as HNEtMe; and in this step the grafted group loses NEtMe as HNEtMe to another O–H", "what_changes": "the central atom M", "here": "Hf"}, {"series": "on hydroxylated hexagonal La₂O₃(0001), with 10.0 OH per nm²: first HfL₄ binds at O–H and loses L as HL; and in this step the grafted group loses L as HL to another O–H", "what_changes": "the ligand L", "here": "NEtMe"}, {"series": "on hydroxylated hexagonal La₂O₃(0001), with 10.0 OH per nm²: Hf(NEtMe)₄ loses one NEtMe after another, the first as it arrives from the gas", "what_changes": "the number of ligands already lost", "here": 1}], "method": {"slab": "The slab was cut from the bulk crystal, with 2 layers of five planes, of which the lowest is held. Water was split on it, at places that were sought with the learned potential PET-MAD and ranked in r²SCAN+rVV10. Its top layer is an oxyhydroxide, with one OH in twelve buried. Its back is bare and relaxed. The cell has r²SCAN+rVV10's own lattice constants. The ending has many forms. This is the lowest that a search found in this cell, and an adsorbate may bring about a lower one. For this record DFT relaxed all but the 45 held atoms of the slab's 144 (HfLa₃₆C₉H₃₅N₃O₆₀), in a periodic cell of 11.79 by 11.79 Å at 120° (1.20 nm²) that is 30 Å high.", "dft": "Plane-wave PAW DFT in our DFT code, with a cutoff of 540 eV (around which the plane waves fade out), the Γ point alone, Gaussian smearing of 0.01 eV and a dipole correction. Each gas is one molecule in a box, at the same cutoff. Structures were converged on r²SCAN+rVV10's own forces, to 0.03 eV/Å unless a doubt says otherwise, by our optimiser, in which a learned potential only chooses the next point. Each energy is then a single point with a search for lower electronic states, magnetic ones included. The values in HSE06-D3(BJ), rev-vdW-DF2, RPBE and ωB97M-V are such single points on r²SCAN+rVV10's structures, and not those methods' own minima or saddles. RPBE has no dispersion term, so can put a state that dispersion binds, as it does a large adsorbed molecule, far too high.", "search": "Paths were searched with the potential PET-MAD (PET-MAD-S 1.6, learned from r²SCAN without spin), with D3(BJ) added. From 27 choices of reacting atoms it relaxed 224 poses with the bonds half made, tried to climb from 32 of them to saddles, and drove the bonds from 20 other starts, and found 50 paths, repeats included. The choices were of these sorts: at an OH bonded to one Hf and two La, with that group's own hydrogen; at an OH bonded to three La, with that group's own hydrogen; at an OH bonded to one Hf and two La, with the proton of a neighbour, an OH bonded to three La; at an OH bonded to three La, with the proton of a neighbour, an OH bonded to three La. A second learned potential made 192 further searches for saddles. The path that is given began as the second potential's proposal. 10 of the lowest paths were then tried in DFT. The record gives one that runs downhill from the gas if there is one, and otherwise the lowest, preferring those without side reactions. Each saddle has a negative curvature in DFT, and was followed down on both sides. A lower path, or another reaction altogether, may exist.", "zero_point_terms": "They are harmonic, from the vibrations of 19 atoms at and around the reacting bonds, with all the others held. Each is for r²SCAN+rVV10's own states, and needn't suit a method whose value is between others. None is given for a value whose free molecule isn't wholly among those atoms.", "warnings": "The optimiser's points go through the program's interface for dynamics, which can warn of a trajectory's energy whenever the search jumps to an unrelated structure. A real change of electronic state at a given structure shows against its single point, and is then listed as a doubt."}, "known_errors": ["This sort of step missed our check against measurements. Against 4 measured apparent activation energies, of silanes with silica's OH and of water with Al–CH₃, with zero-point terms added, r²SCAN+rVV10 was off by 0.27 eV on average (31% of their mean size), and too low in 2. On the same structures the error was 0.26 eV (30%) in HSE06-D3(BJ), 0.28 eV (33%) in rev-vdW-DF2, 0.48 eV (56%) in RPBE. Of 5 differences over 0.3 eV between those cases, r²SCAN+rVV10 had the right sign in 3, and was off by 0.45 eV (55%) on average. One reference was measured in supercritical CO₂, and one is our slope through two measured rates. No barrier of a metal precursor, or on a nitride, was checked. As a rough test of energies, one molecule's ligand exchanges in r²SCAN+rVV10 released this share of a whole cycle's measured heat, which includes the film's condensation: 72% for Al₂O₃.", "In 97 random steps of this kind, searched with one potential, a second search with twice the tries found a path more than 0.1 eV lower, or one with no barrier, in 16, where barriers averaged 0.9 eV. Three slower ones hadn't ended, and neither search can find a mechanism that wasn't among its routes.", "On our structures, mostly of non-metals, VASP's single points repeated 133 of r²SCAN+rVV10's barriers to 0.008 eV on average (1% of their mean size), and 159 reaction energies to 0.012 eV (1%). A finer k-mesh moved such values by under 0.01 eV on average (under 1%), and by 0.17 eV at most.", "Energies are electronic ones, extrapolated to no smearing, with no zero-point, thermal or entropy terms and no spin–orbit coupling. They hold for this slab and coverage, and the slab's size wasn't varied for this case."], "reacting_bonds": {"site_and_mechanism": "at an OH bonded to three La, with that group's own hydrogen", "bonds_to_form": ["H97–N135", "Hf108–O88"], "bonds_to_break": ["O88–H97"], "bonds_free_to_break_or_stay": ["Hf108–N135"]}, "outcome": "One saddle was found on the path. The path's largest rise is from the path's end to the products apart.", "values": [{"quantity": "barrier", "definition": "The energy of the saddle less that of the surface before the step. The path itself starts 0.13 eV above the latter, and no barrier between those two was calculated.", "eV": {"r²SCAN+rVV10": 0.24, "HSE06-D3(BJ)": 0.26, "rev-vdW-DF2": 0.29, "RPBE": 0.47, "ωB97M-V": 0.28}, "agreement": "The slab's 4 methods with dispersion span 0.05 eV, or 21% of r²SCAN+rVV10's value.", "zero_point_term_to_add_eV": {"r²SCAN+rVV10": -0.11}}, {"quantity": "reverse barrier", "definition": "The energy of the saddle less that of the path's end.", "eV": {"r²SCAN+rVV10": 0.77, "HSE06-D3(BJ)": 0.71, "rev-vdW-DF2": 0.75, "RPBE": 0.82, "ωB97M-V": 0.85}, "agreement": "The slab's 4 methods with dispersion span 0.14 eV, or 18% of r²SCAN+rVV10's value.", "zero_point_term_to_add_eV": {"r²SCAN+rVV10": -0.18}}, {"quantity": "largest rise", "definition": "Each method's own largest rise from one state to a later one, between the reactants and the products, among the states that it calculated. In r²SCAN+rVV10 it's from the path's end to the products apart.", "eV": {"r²SCAN+rVV10": 0.86, "HSE06-D3(BJ)": 0.84, "rev-vdW-DF2": 0.69, "RPBE": 0.47, "ωB97M-V": 0.96}, "agreement": "The slab's 4 methods with dispersion span 0.27 eV, or 31% of r²SCAN+rVV10's value."}, {"quantity": "reaction energy", "definition": "The energy of the products apart less that of the surface before the step. It's negative where the step releases energy. The surface after was relaxed from this path's end, and may not be in its lowest form.", "eV": {"r²SCAN+rVV10": 0.33, "HSE06-D3(BJ)": 0.39, "rev-vdW-DF2": 0.22, "RPBE": -0.9, "ωB97M-V": 0.39}, "agreement": "The slab's 4 methods with dispersion agree on the sign, and span 0.17 eV, or 52% of r²SCAN+rVV10's value. RPBE, without dispersion, has the opposite sign to r²SCAN+rVV10."}, {"quantity": "reaction energy to the lowest product found", "definition": "The same equation's energy, to the lowest product of a separate search over sites and conformers, which a learned potential proposed and DFT relaxed. No path to that product was calculated. This case's series take this value. Its route or site, before it relaxed: at an OH bonded to three La, with that group's own hydrogen. In it O88 is bonded to Hf108, La76 and La74; Hf108 is bonded to O88, O100, N135, N111 and O93. It's the lower of the two in r²SCAN+rVV10, but in RPBE the product of the plain reaction energy lies lower.", "eV": {"r²SCAN+rVV10": 0.26, "HSE06-D3(BJ)": 0.3, "rev-vdW-DF2": 0.15, "RPBE": -0.83, "ωB97M-V": 0.35}, "agreement": "The slab's 4 methods with dispersion agree on the sign, and span 0.20 eV, or 77% of r²SCAN+rVV10's value. RPBE, without dispersion, has the opposite sign to r²SCAN+rVV10."}, {"quantity": "reaction energy before anything leaves", "definition": "The energy of the path's end less that of the surface before the step.", "eV": {"r²SCAN+rVV10": -0.53, "HSE06-D3(BJ)": -0.45, "rev-vdW-DF2": -0.46, "RPBE": -0.35, "ωB97M-V": -0.57}, "agreement": "The slab's 4 methods with dispersion agree on the sign, and span 0.12 eV, or 23% of r²SCAN+rVV10's value. RPBE, without dispersion, has the same sign as r²SCAN+rVV10.", "zero_point_term_to_add_eV": {"r²SCAN+rVV10": 0.07}}, {"quantity": "desorption energy of what leaves", "definition": "The energy of the products apart less that of the path's end. It includes the surface's relaxation afterwards, and no barrier to it was searched for.", "eV": {"r²SCAN+rVV10": 0.86, "HSE06-D3(BJ)": 0.84, "rev-vdW-DF2": 0.69, "RPBE": -0.54, "ωB97M-V": 0.96}, "agreement": "The slab's 4 methods with dispersion agree on the sign, and span 0.27 eV, or 31% of r²SCAN+rVV10's value. RPBE, without dispersion, has the opposite sign to r²SCAN+rVV10."}], "rate_constants": {"about": "log₁₀ of rates in s⁻¹ over one saddle at one site, by harmonic transition-state theory. Each takes its method's energies, and r²SCAN+rVV10's quantum vibrations of the atoms that the zero-point terms cover, with those under 50 cm⁻¹ raised to that. The spread is that of the methods with dispersion. It isn't the whole error, since tunnelling, other paths, anharmonic motion and the other atoms' entropy are left out. None is given where a barrier is too low for the theory, or from a molecule that the method binds by under 3kT. They haven't been checked against measurements, and aren't rates of growth or etching.", "tables": [{"of": "From the surface before the step over the saddle. Another stretch of the step rises by more than this barrier, so the whole step can be slower.", "rates": [{"celsius": 100, "log10_per_second": {"r²SCAN+rVV10": 10.8, "HSE06-D3(BJ)": 10.6, "rev-vdW-DF2": 10.1, "RPBE": 7.7, "ωB97M-V": 10.3}, "spread_in_decades": 0.7}, {"celsius": 200, "log10_per_second": {"r²SCAN+rVV10": 11.2, "HSE06-D3(BJ)": 11.1, "rev-vdW-DF2": 10.7, "RPBE": 8.8, "ωB97M-V": 10.8}, "spread_in_decades": 0.5}, {"celsius": 300, "log10_per_second": {"r²SCAN+rVV10": 11.5, "HSE06-D3(BJ)": 11.4, "rev-vdW-DF2": 11.1, "RPBE": 9.5, "ωB97M-V": 11.2}, "spread_in_decades": 0.4}, {"celsius": 400, "log10_per_second": {"r²SCAN+rVV10": 11.7, "HSE06-D3(BJ)": 11.6, "rev-vdW-DF2": 11.3, "RPBE": 10.0, "ωB97M-V": 11.4}, "spread_in_decades": 0.4}]}, {"of": "Backwards from the path's end over the saddle. The molecule can desorb instead, so this doesn't rank gases by how readily they react.", "rates": [{"celsius": 100, "log10_per_second": {"r²SCAN+rVV10": 4.6, "HSE06-D3(BJ)": 5.4, "rev-vdW-DF2": 4.8, "RPBE": null, "ωB97M-V": 3.5}, "spread_in_decades": 1.9}, {"celsius": 200, "log10_per_second": {"r²SCAN+rVV10": 6.3, "HSE06-D3(BJ)": 7.0, "rev-vdW-DF2": 6.5, "RPBE": null, "ωB97M-V": 5.5}, "spread_in_decades": 1.5}, {"celsius": 300, "log10_per_second": {"r²SCAN+rVV10": 7.5, "HSE06-D3(BJ)": 8.0, "rev-vdW-DF2": 7.6, "RPBE": null, "ωB97M-V": 6.8}, "spread_in_decades": 1.2}, {"celsius": 400, "log10_per_second": {"r²SCAN+rVV10": 8.3, "HSE06-D3(BJ)": 8.7, "rev-vdW-DF2": 8.4, "RPBE": null, "ωB97M-V": 7.7}, "spread_in_decades": 1.0}]}]}, "states": {"about": "All of these are r²SCAN+rVV10's, unless a key names another method. An atom's number is its place in the cell, and a bonded neighbour is any atom within about 1.3 times the sum of the covalent radii, which at a saddle can be a mere contact. Energies count from the surface before the step, with any arriving gas far away. An imaginary wavenumber is from DFT's curvature along a direction that the optimiser's model gave, so its size is a lower limit. Stiff vibrations are the harmonic ones above 1300 cm⁻¹, of the atoms around the reacting bonds alone. A slab's gap and edges are those of the whole thin slab at its k-points, surface states and underside included, so they aren't the material's own. Where a molecule has no bound empty level, its LUMO is a state of its box. The dipole is the whole cell's, and is positive where its positive end is on top.", "in_order": [{"state": "the surface before the step", "is": "a minimum", "energy_eV": 0.0, "lengths_Å": {"H97–N135": 4.78, "Hf108–O88": 3.58, "O88–H97": 0.97, "Hf108–N135": 2.15}, "bonded_neighbours_Å": {"O88": "H97 0.97, La76 2.50, La74 2.65, La80 2.67", "H97": "O88 0.97", "Hf108": "O100 1.94, O93 2.19, N111 2.09, N123 2.10, N135 2.15", "N135": "C136 1.45, C134 1.46, Hf108 2.15"}, "bader_charges_e": {"O88": -1.34, "H97": 0.56, "Hf108": 2.52, "N135": -1.25}, "gap_eV": {"r²SCAN+rVV10": 3.31, "HSE06-D3(BJ)": 4.0}, "band_edges_from_the_vacuum_eV": {"r²SCAN+rVV10": {"highest_filled": -4.46, "lowest_empty": -1.15}, "HSE06-D3(BJ)": {"highest_filled": -5.04, "lowest_empty": -1.04}}, "dipole_e_Å": 0.34}, {"state": "the path's start", "is": "a minimum", "energy_eV": 0.13, "lengths_Å": {"H97–N135": 1.97, "Hf108–O88": 2.33, "O88–H97": 0.99, "Hf108–N135": 2.23}}, {"state": "the saddle", "is": "a saddle", "energy_eV": 0.24, "lengths_Å": {"H97–N135": 1.41, "Hf108–O88": 2.2, "O88–H97": 1.16, "Hf108–N135": 2.36}, "angles_deg": {"O88–H97–N135": 151, "Hf108–N135–H97": 67, "H97–O88–Hf108": 76, "N135–Hf108–O88": 66}, "imaginary_wavenumber_per_cm": 797, "bonded_neighbours_Å": {"O88": "H97 1.16, Hf108 2.20, La76 2.55, La74 2.71", "H97": "O88 1.16, Hf108 2.22", "Hf108": "O100 1.97, O88 2.20, O93 2.24, N111 2.09, N123 2.15, N135 2.36, H97 2.22", "N135": "C136 1.45, C134 1.46, Hf108 2.36"}, "bader_charges_e": {"O88": -1.37, "H97": 0.54, "Hf108": 2.6, "N135": -1.22}, "gap_eV": {"r²SCAN+rVV10": 2.91, "HSE06-D3(BJ)": 3.69}, "dipole_e_Å": 0.18, "other_bonds_since_the_reactants": "La80–O88 parted"}, {"state": "the path's end", "is": "a minimum", "energy_eV": -0.53, "lengths_Å": {"H97–N135": 1.02, "Hf108–O88": 2.02, "O88–H97": 2.53, "Hf108–N135": 2.52}, "bonded_neighbours_Å": {"O88": "Hf108 2.02, La76 2.44, La80 2.77, La74 2.93", "H97": "N135 1.02", "Hf108": "O100 1.97, O88 2.02, O93 2.24, N123 2.15, N111 2.16, N135 2.52", "N135": "H97 1.02, C136 1.47, C134 1.47, Hf108 2.52"}, "bader_charges_e": {"O88": -1.36, "H97": 0.37, "Hf108": 2.58, "N135": -1.08}, "gap_eV": {"r²SCAN+rVV10": 2.67, "HSE06-D3(BJ)": 3.43}, "dipole_e_Å": 0.36}, {"state": "the surface after the step", "is": "a minimum", "lengths_Å": {"Hf108–O88": 1.95}, "stiff_vibrations_per_cm": [3843], "bonded_neighbours_Å": {"O88": "Hf108 1.95, La76 2.48, La74 2.66", "Hf108": "O88 1.95, O100 1.96, O93 2.23, N111 2.10, N123 2.16"}, "bader_charges_e": {"O88": -1.34, "Hf108": 2.53}, "gap_eV": {"r²SCAN+rVV10": 2.81, "HSE06-D3(BJ)": 3.5}, "band_edges_from_the_vacuum_eV": {"r²SCAN+rVV10": {"highest_filled": -4.23, "lowest_empty": -1.42}, "HSE06-D3(BJ)": {"highest_filled": -4.82, "lowest_empty": -1.33}}, "dipole_e_Å": 0.24, "other_bonds_since_the_reactants": "La80–O88 parted"}, {"state": "the leaving gas", "is": "a molecule of C₃H₉N", "lengths_Å": {"H97–N135": 1.01}, "bonded_neighbours_Å": {"H97": "N135 1.01", "N135": "H97 1.01, C136 1.45, C134 1.45"}, "bader_charges_e": {"H97": 0.33, "N135": -1.03}, "homo_lumo_gap_eV": {"r²SCAN+rVV10": 5.15, "HSE06-D3(BJ)": 5.6}}]}, "structures": {"about": "Positions in Å of the reacting groups and the atoms that hold them, with the vacuum along +z. The slab is periodic in its plane, so two bonded atoms may be printed a cell apart. The minima and saddles are r²SCAN+rVV10's.", "the path's start": "La74 2.11 8.00 15.86; La76 0.00 4.65 16.17; La80 -2.16 8.05 15.79; O88 0.13 6.96 17.46; O93 1.26 9.61 17.67; H97 0.69 6.74 18.25; O100 -1.39 9.63 17.39; Hf108 -0.40 8.72 18.88; N111 -0.41 10.32 20.22; N123 -2.04 7.56 19.63; C133 1.29 5.25 20.81; C134 0.89 6.71 21.05; N135 1.20 7.60 19.94; C136 2.58 7.99 20.04; H137 1.10 4.62 21.68; H138 2.36 5.17 20.57; H139 0.73 4.84 19.97; H140 1.38 7.06 21.98; H141 -0.19 6.74 21.26; H142 3.29 7.14 20.10; H143 2.79 8.61 20.94; H144 2.88 8.58 19.17", "the saddle": "La74 2.12 7.98 15.90; La76 0.02 4.73 16.30; La80 -2.19 8.05 15.69; O88 0.27 6.92 17.58; O93 1.23 9.61 17.67; H97 0.90 6.87 18.54; O100 -1.43 9.57 17.37; Hf108 -0.44 8.62 18.79; N111 -0.34 10.12 20.24; N123 -2.05 7.47 19.61; C133 1.45 5.04 20.71; C134 0.98 6.48 20.93; N135 1.28 7.36 19.81; C136 2.61 7.90 19.95; H137 1.29 4.42 21.60; H138 2.51 5.01 20.46; H139 0.90 4.59 19.88; H140 1.44 6.87 21.85; H141 -0.10 6.48 21.12; H142 3.38 7.12 20.14; H143 2.69 8.61 20.80; H144 2.92 8.44 19.05", "the path's end": "La74 2.11 8.02 15.80; La76 -0.01 4.78 16.35; La80 -2.13 7.99 15.77; O88 -0.12 6.99 17.39; O93 1.27 9.52 17.62; H97 1.99 7.13 18.78; O100 -1.46 9.62 17.42; Hf108 -0.42 8.52 18.68; N111 -0.16 9.98 20.25; N123 -2.00 7.48 19.71; C133 2.51 5.24 20.64; C134 1.30 6.13 20.38; N135 1.60 7.39 19.69; C136 2.58 8.21 20.39; H137 2.20 4.28 21.05; H138 3.22 5.68 21.35; H139 3.04 5.04 19.70; H140 0.80 6.38 21.32; H141 0.58 5.59 19.76; H142 3.59 7.79 20.39; H143 2.27 8.34 21.43; H144 2.61 9.21 19.95"}, "run_times": ["search for the lowest product with the learned potential PET-MAD and D3(BJ), 2 runs (144 to 157 atoms): 808 to 1,273 s each on 16 vCPUs (AMD EPYC).", "first guesses at the step's saddles with the learned potential PET-MAD and D3(BJ), 2 runs (144 to 157 atoms): 879 to 1,322 s each on 16 vCPUs (AMD EPYC, Intel Xeon).", "relaxations with a learned potential, and not DFT, 2 runs (131 to 144 atoms): 30 to 64 s each on one shared H100.", "checks of the proposed structures with the learned potential PET-MAD and D3(BJ), 3 runs (144 to 157 atoms): 149 to 199 s each on 8 vCPUs (AMD EPYC, Intel Xeon).", "r²SCAN+rVV10 relaxation in our DFT code, with the learned potential PET-MAD choosing the steps, 11 runs (108 to 144 atoms): 49 to 325 s each on 16 vCPUs (AMD EPYC, Intel Xeon).", "r²SCAN+rVV10 single point in our DFT code, with a search for lower electronic states, 16 runs (108 to 144 atoms): 65 to 378 s each on 16 vCPUs (AMD EPYC, Intel Xeon, Intel Xeon Platinum 8488C).", "r²SCAN+rVV10 relaxation of a molecule in our DFT code, with the learned potential PET-MAD choosing the steps (49 atoms): 60 s on 16 vCPUs (AMD EPYC).", "r²SCAN+rVV10 single point of a molecule in our DFT code, with a search for lower electronic states (49 atoms): 68 s on 16 vCPUs (AMD EPYC).", "search for the step's paths with the learned potential PET-MAD and D3(BJ) (144 atoms): 3,841 s on 16 vCPUs (Intel Xeon).", "searches for saddles and their ends with a learned potential, and not DFT, 3 runs (144 atoms): 29 to 385 s each on one shared H100.", "turning groups about their bonds, with no energies: 4 s on 4 vCPUs (AMD EPYC).", "r²SCAN+rVV10 search for saddles and their ends in our DFT code, with the learned potential PET-MAD choosing the steps (144 atoms): 2,069 s on 16 vCPUs (Intel Xeon).", "r²SCAN+rVV10 relaxation of a molecule in our DFT code, with the learned potential PET-MAD choosing the steps, 2 runs (13 atoms): 22 to 34 s each on 8 vCPUs (AMD EPYC).", "r²SCAN+rVV10 single point of a molecule in our DFT code, with a search for lower electronic states, 2 runs (13 atoms): 23 to 31 s each on 8 vCPUs (AMD EPYC).", "rev-vdW-DF2 single point in our DFT code, with a search for lower electronic states, 2 runs (131 to 144 atoms): 81 to 119 s each on 16 vCPUs (AMD EPYC, Intel Xeon).", "RPBE single point in our DFT code, with a search for lower electronic states, 2 runs (131 to 144 atoms): 113 to 142 s each on 16 vCPUs (AMD EPYC 9755, Intel Xeon).", "HSE06-D3(BJ) single point in our DFT code, with a search for lower electronic states, 2 runs (131 to 144 atoms): 353 to 530 s each on 16 vCPUs (AMD EPYC 9755, Intel Xeon).", "ωB97M-V single point in our DFT code, with a search for lower electronic states, 2 runs (131 to 144 atoms): 980 to 2,091 s each on 16 vCPUs (AMD EPYC, Intel Xeon).", "rev-vdW-DF2 single point of a molecule in our DFT code, with a search for lower electronic states (13 atoms): 39 s on 8 vCPUs (AMD EPYC).", "RPBE single point of a molecule in our DFT code, with a search for lower electronic states (13 atoms): 20 s on 8 vCPUs (AMD EPYC).", "HSE06-D3(BJ) single point of a molecule in our DFT code, with a search for lower electronic states (13 atoms): 33 s on 8 vCPUs (AMD EPYC).", "ωB97M-V single point of a molecule in our DFT code, with a search for lower electronic states (13 atoms): 85 s on 8 vCPUs (AMD EPYC).", "rev-vdW-DF2 single points on 3 structures in our DFT code, with a search for lower electronic states (144 atoms): 413 s on 16 vCPUs (AMD EPYC 9755).", "RPBE single points on 3 structures in our DFT code, with a search for lower electronic states (144 atoms): 550 s on 16 vCPUs (Intel Xeon).", "HSE06-D3(BJ) single points on 3 structures in our DFT code, with a search for lower electronic states (144 atoms): 1,286 s on 16 vCPUs (Intel Xeon).", "ωB97M-V single points on 3 structures in our DFT code, with a search for lower electronic states (144 atoms): 3,476 s on 16 vCPUs (Intel Xeon).", "r²SCAN+rVV10 force constants by finite differences in our DFT code, 4 runs (131 to 144 atoms): 1,112 to 2,501 s each on 16 vCPUs (AMD EPYC, Intel Xeon).", "r²SCAN+rVV10 force constants by finite differences in our DFT code (13 atoms): 264 s on 8 vCPUs (AMD EPYC)."]}